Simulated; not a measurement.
{"formula": "Cs2TeO3", "space_group": "P321", "property": "Bader charges", "method": {"name": "r²SCAN+rVV10, with Bader's analysis of the density", "program": "our DFT code", "known_error": "In our tests on over 100 crystals, our DFT code's and VASP's mean charges of an element differed by 0.01 e in the median, and by about 0.3 e at most, in perchlorates, where our DFT code's match a calculation with all the electrons."}, "notes": ["A Bader charge is not an oxidation state: in a salt it's usually smaller, and in an alloy it also counts how the atoms share the space.", "Our own script averages the atoms' charges, and gives any maximum of the density on a bond between two like atoms of a non-metal or metalloid to those atoms.", "The values leave out spin–orbit coupling.", "The remaining notes are on the crystal's structure and ground state.", "The gap in r²SCAN+rVV10 is typically 20 to 30% too narrow, by our tests."], "structure": {"cell": {"a": 6.721, "c": 7.867}, "sites": [["Cs", "1a", 0, 0, 0], ["Cs", "1b", 0, 0, 0.5], ["Cs", "2d", "1/3", "2/3", 0.1342], ["Te", "2d", "1/3", "2/3", 0.6573], ["O", "6g", 0.14, 0.3898, 0.7653]], "relaxed_in": "r²SCAN+rVV10", "starting_structure": "a calculated one from the Materials Project"}, "values": {"mean_charges_e": {"Cs": 0.86, "Te": 2.11, "O": -1.28}, "mean_basin_volumes_Å3": {"Cs": 35.4, "Te": 26.6, "O": 18.8}}, "ground_state": {"method": "r²SCAN+rVV10", "program": "our DFT code", "energy_above_hull_meV_per_atom": 0, "magnetic_order": "none"}, "run_times": {"this_property": ["Our DFT code, r²SCAN+rVV10 single point with Bader charges (12 atoms, 144 k-points): 27 s on 4 vCPUs (AMD EPYC)."]}}